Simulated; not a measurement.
{"formula": "Sc3MnC3", "space_group": "Cmcm", "property": "orbital make-up of the electronic states", "method": {"name": "r²SCAN, with Löwdin's projections of the states", "program": "our DFT code", "known_error": "In our tests on 61 crystals, our DFT code and VASP agreed within 0.05 eV on a centre and 1 point on a share nine times in ten, but another choice of orbitals often changes a share by 10 to 60% of itself, and typically moves a centre by 0.1 eV, or by 0.3 for an early metal's d and 0.7 for a metal's p."}, "notes": ["Our DFT code projects the states on free atoms' orbitals, made orthogonal by Löwdin's method, and our own script averages over energy, so counts and shares are approximate.", "A shell's centre is the mean energy of the middle 80% of its filled states, over all its element's atoms, and its marks are the means around their 10% and 90% points. Its count includes its share of the bonds, so a formally empty shell has one too.", "Energies are from the Fermi level, and states are counted down to −12 eV, or −17 for Sc 3d and C 2p. A shell may have gaps between its marks, so its centre is a mean and needn't be a level. Weight in a distant band can pull a mark far out, and the centre too.", "Densities of states are of both spins, and are converged to about 5%, except beside narrow peaks and in dips. Those at the Fermi level are averaged over about 0.1 eV, so beside a steep edge they take in its tail.", "The rest of the states lies in shells that aren't named, such as most elements' outer s, or in no orbital, as between the atoms. Most metals' empty p shells aren't projected on, so their neighbours' counts and shares take in part of that weight.", "The d shell of Sc is wide enough to take in part of the neighbours' states, so its weight in the filled states and at the Fermi level can be too high.", "The remaining notes are on the crystal's structure and ground state.", "r²SCAN can give a metal moments that are too large, or that the real one lacks, and can choose the wrong order."], "values": {"filled_shells": {"Sc 3d": {"electrons_per_atom": 1.7, "centre_eV": null, "lower_mark_eV": null, "upper_mark_eV": -0.4}, "Mn 3d": {"electrons_per_atom": 5.7, "centre_eV": -2.8, "lower_mark_eV": -5.5, "upper_mark_eV": -0.8}, "C 2p": {"electrons_per_atom": 3.4, "centre_eV": -2.86, "lower_mark_eV": -4.4, "upper_mark_eV": -1.4}}, "states_at_the_fermi_level_per_eV_per_atom": 0.56, "mean_states_per_eV_per_atom_in_ranges_from_the_fermi_level": {"−1.5 to 0 eV": 0.34, "−0.3 to 0 eV": 0.39, "0 to 0.3 eV": 0.45, "0 to 1.5 eV": 0.51}, "shares_at_the_fermi_level_percent": {"Sc 3d": 49, "Mn 3d": 29, "C 2p": 17, "the rest": 5}, "states_at_the_fermi_level_per_eV_per_atom_of_its_element": {"Sc 3d": 0.64, "Mn 3d": 1.12, "C 2p": 0.22}}, "structure": {"cell": {"a": 8.112, "b": 9.675, "c": 4.7}, "sites": [["Sc", "4c", 0, 0.1085, 0.25], ["Sc", "8g", 0.2191, 0.3806, 0.25], ["Mn", "4c", 0, 0.6924, 0.25], ["C", "4c", 0, 0.8787, 0.25], ["C", "8g", 0.2066, 0.6235, 0.25]], "relaxed_in": "r²SCAN", "starting_structure": "a calculated one, made by putting other elements into a structure from the Materials Project or the Crystallography Open Database and relaxing it with the learned potential PET-OMat"}, "ground_state": {"method": "r²SCAN", "program": "our DFT code", "energy_above_hull_meV_per_atom": 25, "magnetic_order": "antiferromagnetic"}, "notes_on_the_results": {"notes": ["Part of Sc 3d lies far down, among the s bands, which pull its lower mark down to −8.2 eV, and can pull its centre too, which comes out at −2.64 eV, so neither is given as a value.", "Within 1.5 eV of the Fermi level the density of states, per eV and atom and averaged over about 0.1 eV, is highest (0.70) at +1.10 eV. Within 1.5 eV of the Fermi level it is lowest (0.081) at −0.80 eV."]}, "run_times": {"this_property": ["Our DFT code, r²SCAN single point with density of states (14 atoms, 288 k-points, 1,694-point k-mesh for the density of states, spin-polarised): 2.1 min on 16 vCPUs (AMD EPYC)."]}}